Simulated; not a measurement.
{"fragment": "cyclo[CH2CH2CH2CHCH]", "formula": "C5H8", "face": "Ru(0001)", "about": "Part of a network of reactions for the thermal atomic layer deposition of Ru on itself. The slab was cut from the crystal at rev-vdW-DF2's lattice (a = 2.711, c = 4.276 Å), and is 6.4 Å thick, with its lowest 50% of atoms held. In rev-vdW-DF2's tests of this slab with Cl, CO and an adatom, a finer k-mesh than the energies' moved an energy of adsorption by up to 0.01 eV (0.5%), a wider cell (where the site was the same) by 0.01 eV (0.6%), and more held layers by 0.07 eV (3.3%), where the percentages are of those energies' mean size.", "method": "Plane-wave PAW DFT. rev-vdW-DF2 made the structures and vibrations, from starts that learned potentials proposed, and r²SCAN+rVV10, optB88-vdW and RPBE are single points on those structures. optB88-vdW is close kin to rev-vdW-DF2, so their agreement shows little, and RPBE has no dispersion, so it binds large fragments too weakly. A star marks what is adsorbed. Each fragment is alone in its cell on a clean face, where a film that grows is crowded and rough. Energies are electronic, with no zero-point energy unless they say so. The slab is Ru64, with its lowest 32 atoms held, in a cell of 1.02 nm² by 25 Å, with a dipole correction. Its k-mesh is 2×2 shifted for structures and 3×3 shifted for energies, which are extrapolated from a Gaussian smearing of 0.2 eV. Each energy had a search for lower electronic states. rev-vdW-DF2's also tested for a magnet, and the other methods have spin only where it found one. Free molecules and solids were relaxed in rev-vdW-DF2 too, in cells and meshes of their own, and each method has one cutoff for them and the slab. Atoms count as bonded within 1.22 times the sum of their covalent radii plus 0.1 Å, and hollows of different stacking aren't told apart. Wavenumbers are with the slab held still, so by the reduced mass the stretch of a bond to one of its atoms is too low, by up to about half where that atom is much the lighter.", "search": "The learned potential PET-MAD relaxed 64 starts, which were made by docking it at random sites. It then tried 32 changes to the lowest. Another learned potential relaxed 96 more starts. DFT relaxed 5 of the proposed structures.", "known_errors": ["Against 9 binding energies of H, O and small molecules on Ru, Rh and Ir, derived from measurements, the mean absolute error was 0.33 eV (29% of the mean size) in rev-vdW-DF2, 0.49 (43%) in r²SCAN+rVV10, 0.33 (29%) in optB88-vdW and 0.29 (25%) in RPBE. In rev-vdW-DF2, all of them were too strong. RPBE's error is mostly that of NH₃ and two alkanes, which it binds too weakly or not at all. In rev-vdW-DF2, 7 differences between them of over 0.2 eV (0.61 on average) were 25% off, and 100% had the right sign. So rev-vdW-DF2 missed our pass mark (0.2 eV and 25%, with differences under 50% off and 85% right in sign). Trends between faces are barely tested. No measured case had a halogen, a precursor or a large ligand, or was on Mo or a compound.", "A random 75 early fragments were searched again, about three times as hard and from another seed. In rev-vdW-DF2 that found a state over 0.1 eV lower (3% of a mean formation energy) in 6 of them, by at most 0.8 eV. The larger ones among them had had about 50 to 65 starts on PET-MAD, where later ones have 112."], "adsorption_energy_eV": {"reaction": "cyclo[CH2CH2CH2CHCH](g) → cyclo[CH2CH2CH2CHCH]*", "rev-vdW-DF2": -1.54, "r²SCAN+rVV10": -1.85, "optB88-vdW": -1.4, "RPBE": -0.18, "range": "1.67 eV, 134% of their mean size (0.45 eV without RPBE)", "signs": "agree"}, "formation_energy_eV": {"reaction": "5 CH4(g) → cyclo[CH2CH2CH2CHCH]* + 6 H2(g)", "rev-vdW-DF2": 3.27, "r²SCAN+rVV10": 3.58, "optB88-vdW": 3.4, "RPBE": 5.19, "range": "1.92 eV, 50% of their mean size (0.31 eV without RPBE)", "signs": "agree"}, "desorption": {"about": "Whole, by detailed balance with an ideal gas, assuming that every collision sticks with no barrier, on 15 sites a nm². It may react sooner. The adsorbate's atoms vibrate harmonically on a rigid slab, with imaginary modes and those under 50 cm⁻¹ raised to that, which understates the entropy of what is loosely bound.", "°C": [200, 300, 400], "rev-vdW-DF2_zero_point_change_on_adsorbing_eV": -0.05, "free_energy_of_adsorption_at_10_Pa_eV": {"rev-vdW-DF2": [-0.25, 0.03, 0.3], "r²SCAN+rVV10": [-0.56, -0.28, -0.01], "optB88-vdW": [-0.11, 0.17, 0.44]}, "log10_rate_constant_per_s": {"rev-vdW-DF2": [1.3, 4.2, 6.2], "r²SCAN+rVV10": [-2.0, 1.4, 3.8], "optB88-vdW": [2.8, 5.4, 7.2], "range": [4.8, 4.0, 3.4]}, "unbound_at_this_structure_or_too_weakly_bound_for_a_rate_in": ["RPBE"]}, "in_rev-vdW-DF2": {"bonded": "C to 2 Ru (×2); H to 1 Ru (×2)", "bonds_to_the_slab_Å": {"C1–Ru(s)": [2.19, 2.37], "H2–Ru(s)": [1.92], "C3–Ru(s)": [2.2, 2.35], "H4–Ru(s)": [1.91]}, "own_bonds_Å": {"C1–H2": 1.16, "C1–C3": 1.46, "C3–H4": 1.16, "C3–C5": 1.53, "C5–C8": 1.54, "C1–C11": 1.53, "C8–C11": 1.54}, "bader_charge_e": -0.3, "bader_charges_e": {"C1": -0.21, "C3": -0.22, "C5": 0.04, "C8": 0.03, "C11": 0.04}, "work_function_eV": {"clean": 5.3, "with_it": 4.42}, "d_band_centre_of_the_bonded_atoms_when_clean_eV": -1.46, "largest_move_of_a_slab_atom_Å": 0.13, "wavenumbers_cm-1": "59 83 138 166 215 251 332 444 569 664 790 833 834 861 888 891 985 1005 1061 1096 1144 1155 1195 1251 1260 1288 1345 1362 1414 1417 1429 2301 2327 2894 2905 2909 2962 2963 3003", "poses_and_their_eV_above_it_on_the_structures_mesh": [["C to 2 Ru (×2); H to 1 Ru (×2)", 0.0], ["C to 2 Ru; H to 1 Ru; C to 1 Ru", 0.02], ["C to 1 Ru; C to 2 Ru; H to 1 Ru", 0.03], ["C to 3 Ru; C to 1 Ru (×2); H to 1 Ru", 0.14]], "structure_Å": "C1 0.00 0.00 1.92; H2 -0.65 0.96 1.93; C3 -0.74 -1.25 1.91; H4 -1.90 -1.14 1.92; C5 -0.25 -2.13 3.06; H6 -0.20 -3.21 2.82; H7 -0.94 -2.01 3.91; C8 1.13 -1.53 3.39; H9 1.44 -1.71 4.43; H10 1.89 -1.97 2.72; C11 1.00 -0.02 3.08; H12 0.55 0.52 3.93; H13 1.96 0.46 2.85; Ru(s) 0.52 -1.13 0.11; Ru(s) -0.75 1.21 0.02; Ru(s) -2.15 -1.20 0.02"}, "run_times": ["a search for a fragment's poses with the learned potential PET-MAD (77 atoms): 199 s on 16 vCPUs (AMD EPYC).", "relaxations with a learned potential, and not DFT (77 atoms): 16 s on one shared H100.", "rev-vdW-DF2 relaxation of a slab, 6 runs (64 to 77 atoms): 29 to 393 s each on 16 vCPUs (AMD EPYC).", "rev-vdW-DF2 single point on a slab, with a search for lower electronic states, 4 runs (64 to 77 atoms): 18 to 319 s each on 16 vCPUs (AMD EPYC).", "r²SCAN+rVV10 single point on a slab, with a search for lower electronic states, 2 runs (64 to 77 atoms): 115 to 133 s each on 16 vCPUs (AMD EPYC).", "optB88-vdW single point on a slab, with a search for lower electronic states, 2 runs (64 to 77 atoms): 35 to 49 s each on 16 vCPUs (AMD EPYC).", "RPBE single point on a slab, with a search for lower electronic states, 2 runs (64 to 77 atoms): 31 to 49 s each on 16 vCPUs (AMD EPYC).", "rev-vdW-DF2 force constants of an adsorbate by finite differences in the DFT code, 3 runs (77 atoms): 329 to 454 s each on 16 vCPUs (AMD EPYC)."]}